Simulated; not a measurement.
{"formula": "ZrO2", "space_group": "I4_1/amd", "property": "elastic stiffness", "method": {"name": "r²SCAN, from the stresses under strains of about 1% with the atoms relaxed, at 0 K", "program": "dft", "known_error": "In our tests of r²SCAN on semiconductors and insulators without moments, the bulk modulus was typically 6% from the measured one (167 crystals), and the shear modulus 4%, mostly too high (57)."}, "notes": ["The constants are the independent ones, in Voigt's notation, with x along a and y in the plane of a and b.", "The first three moduli are a polycrystal's, as Hill's means of Reuss's and Voigt's bounds, and they give the sound speeds and the Debye temperature. The hydrostatic bulk modulus is a single crystal's, in the limit of zero pressure. The minimum conductivity is Cahill's estimate of what vibrations alone would carry in the same solid fully disordered, at high temperature, and isn't the crystal's.", "An elastically stable crystal can still have unstable vibrations.", "The remaining notes are on the crystal's structure and ground state.", "The gap in r²SCAN is typically 20 to 30% too narrow, by our tests."], "caution": "Some of these results are doubtful; see the notes after them.", "structure": {"origin_choice": 2, "cell": {"a": 4.014, "c": 10.695}, "sites": [["Zr", "4a", 0, 0.75, 0.125], ["O", "8e", 0, 0.25, 0.0764]], "relaxed_in": "r²SCAN", "starting_structure": "a calculated one from the Alexandria database"}, "values": {"bulk_modulus_GPa": 185, "shear_modulus_GPa": 39.5, "young_modulus_GPa": 111, "poisson_ratio": 0.4, "elastically_stable": true, "elastic_constants_GPa": {"C11": 333, "C12": 108, "C13": 143, "C33": 227, "C44": 18.8, "C66": 36.9}, "density_g_per_cm3": 4.75, "hydrostatic_bulk_modulus_GPa": 183, "bulk_modulus_bounds_GPa": [183, 187], "shear_modulus_bounds_GPa": [30.9, 48.1], "universal_anisotropy_index": 2.8, "bulk_over_shear_modulus": 4.68, "young_moduli_along_x_y_z_GPa": [241, 241, 134], "linear_compressibilities_along_x_y_z_per_TPa": [1.41, 1.41, 2.63], "longitudinal_sound_speed_km_per_s": 7.08, "transverse_sound_speed_km_per_s": 2.88, "mean_sound_speed_km_per_s": 3.27, "debye_temperature_K": 400, "minimum_lattice_thermal_conductivity_W_per_m_K": 1.2}, "measured": ["Measured on ZrO2 (phase not stated): Poisson's ratio 0.3 (engineering ceramic).", "Measured on ZrO2 (phase not stated): Poisson's ratio 0.31 (engineering ceramic).", "Measured on ZrO2 (phase not stated): Young's modulus 190 GPa (298 K).", "Measured on ZrO2 (phase not stated): Young's modulus 205 GPa (structural ceramic).", "Measured on ZrO2 (phase not stated): Young's modulus 210 GPa (ceramic).", "Measured on ZrO2 (phase not stated): bulk modulus 212 GPa.", "Measured on ZrO2 (baddeleyite, P21/c): density 5.89 g/cm³ (specific gravity).", "Measured on ZrO2 (baddeleyite, P21/c): density 5.69 g/cm³.", "Measured on ZrO2 (phase not stated): density 6.1 g/cm³ (structural zirconia ceramic).", "Measured on ZrO2 (phase not stated): longitudinal speed of sound 7020 m/s (ceramic, sample density 5.70 g/cm3).", "Measured on ZrO2 (monoclinic, P21/c): shear modulus 97 GPa (polycrystal, extrapolated to zero porosity).", "Measured on ZrO2 (monoclinic, P21/c): shear modulus 96 GPa (polycrystal, 298 K).", "Measured on ZrO2 (phase not stated): transverse speed of sound 3660 m/s (ceramic, sample density 5.70 g/cm3)."], "ground_state": {"method": "r²SCAN", "program": "dft", "energy_above_hull_meV_per_atom": 48, "magnetic_order": "none"}, "notes_on_the_results": {"notes": ["The crystal is so anisotropic that its polycrystal's shear modulus, and what follows from that, is only a rough guide.", "The remaining notes are on the crystal's structure and ground state.", "The crystal lies 48 meV per atom above another structure of this formula, a measured one (COD 2300296) in space group P2_1/c."]}, "run_times": {"this_property": ["r²SCAN relaxation in a fixed cell for the elastic constants, 5 runs (6 atoms, 200 k-points): from 7 s (1 step) to 21 s (5 steps) on 4 vCPUs (Intel Xeon), summing to 78 s."]}}